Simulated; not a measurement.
{"formula": "NaGe3P3", "space_group": "Pmc2_1", "property": "an insulator's band gap by Slater's half-occupation idea, a semilocal stand-in for GW", "method": {"name": "the DFT-1/2 method, starting from the crystal as relaxed in r²SCAN", "program": "VASP 6.6.1; Quantum ESPRESSO 7.5 for the free atoms' tabulated potentials", "run_in": "PBEsol-1/2", "in_general": "Ferreira, Marques and Teles's method (2008) adds to PBEsol the change in an atom's potential on losing half an electron, cut off to give the widest gap. It is self-consistent, without spin–orbit coupling. Against Tran and Blaha's measured gaps (2017), ours average 0.3 eV too wide for 32 semiconductors (at worst 1.0), and too narrow for five wide-gap oxides (0.5), seven wide-gap halides (1.0), and copper(I) oxide and halides (0.9). Quantum ESPRESSO's atomic code gives that change in the potential, and VASP the levels. Our own scripts trim the change, add it to the PAW data, choose the shells and radii, and find the band edges.", "caveats": ["Its base functional and its rule for d shells were kept here partly because the alternatives overshot measured gaps further, and this crystal may have been among those compared."]}, "caution": "Some of these results are doubtful; see the notes after them.", "values": {"band_gap_in_PBEsol-1/2_in_eV": 1.47, "excess_of_the_least_direct_gap_over_the_band_gap_in_PBEsol-1/2_in_eV": 0.23}, "structure": {"cell": {"a": 3.63, "b": 8.412, "c": 10.444}, "sites": [["Na", "2a", 0, 0.1345, 0], ["Ge", "2a", 0, 0.2053, 0.2854], ["Ge", "2a", 0, 0.502, 0.8508], ["Ge", "2b", 0.5, 0.317, 0.5853], ["P", "2a", 0, 0.2725, 0.7209], ["P", "2b", 0.5, 0.129, 0.4226], ["P", "2b", 0.5, 0.434, 0.9875]], "relaxed_in": "r²SCAN", "starting_structure": "a measured one from the Crystallography Open Database"}, "notes_on_the_results": {"notes": ["Band gap in PBEsol-1/2, by VASP, on the structure that r²SCAN gave: 1.47 eV, indirect, from the zone-boundary point k = (0, 0.5, 0) to the zone-boundary point k = (0.5, 0, 0). The least direct gap is 1.70 eV, at a point near k = (0, 0, 0.44). Here k is in the reciprocal axes of the conventional cell.", "In plain PBEsol, the valence top's projection on the atoms' orbitals is 45% P p and 41% Ge p. A quarter of an electron was taken from each of P 3p and Ge 4p, since their atoms are bonded to corrected atoms and share the hole with them.", "The radii were scanned on a coarser k-mesh, where plain PBEsol gives a gap of 1.08 eV. Each shell was scanned with the other kept shells corrected. With P 3p's potential cut off at 1.42, 1.66 and 1.94 Å, the gap is 1.45, 1.48 and 1.45 eV, against 1.27 without it, so 1.66 Å was taken. With Ge 4p's potential cut off at 2.01, 2.35 and 2.75 Å, the gap is 1.46, 1.48 and 1.45 eV, against 1.27 without it, so 2.33 Å was taken, at the peak of a curve through those.", "With the correction, the projection is 50% P p and 35% Ge p at the valence top, and 38% Ge s and 38% P p at the conduction bottom. Both edges have much P p in them. The correction lowers all of a shell's orbitals alike, so the method is unreliable for such a gap. Only 51% of the bottom projects on the atoms' orbitals, so much of it lies outside their spheres, which those shares don't show.", "Band gap in r²SCAN itself, by our DFT code in the ground state: 1.39 eV, indirect, from the zone-boundary point k = (0, 0.5, 0) to the zone-boundary point k = (0.5, 0, 0)."], "on_the_method": {"caveats": ["With the correction, the projection is 50% P p and 35% Ge p at the valence top, and 38% Ge s and 38% P p at the conduction bottom. Both edges have much P p in them. The correction lowers all of a shell's orbitals alike, so the method is unreliable for such a gap."]}}, "run_times": {"this_calculation": ["VASP, PBEsol-1/2 ground state and band-edge search, with the coarser runs that choose the correction (14 atoms, 32 k-points): 5.7 min on 16 vCPUs (Intel Xeon)."]}}